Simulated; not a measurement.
{"formula": "K2Na2F5", "space_group": "C2/m", "property": "orbital make-up of the electronic states", "method": {"name": "r²SCAN, with Löwdin's projections of the states", "program": "our DFT code", "known_error": "In our tests on 61 crystals, our DFT code and VASP agreed within 0.05 eV on a centre and 1 point on a share nine times in ten, but another choice of orbitals often changes a share by 10 to 60% of itself, and typically moves a centre by 0.1 eV, or by 0.3 for an early metal's d and 0.7 for a metal's p."}, "notes": ["Our DFT code projects the states on free atoms' orbitals, made orthogonal by Löwdin's method, and our own script averages over energy, so counts and shares are approximate.", "A shell's centre is the mean energy of the middle 80% of its filled states, over all its element's atoms, and its marks are the means around their 10% and 90% points. Its count includes its share of the bonds, so a formally empty shell has one too.", "What a shell has below the lowest energy that is counted, as in the 2s bands of N, O and F, is left out, so its count can be short.", "Energies are from the valence-band top, and states are counted down to −12 eV, or −17 for K 3p. A shell may have gaps between its marks, so its centre is a mean and needn't be a level. Weight in a distant band can pull a mark far out, and the centre too.", "The shares of the highest filled and the lowest empty state are means over any states that are degenerate with them. Those within 0.3 eV can differ, since a flatter band nearby can outweigh that state.", "The rest of the states lies in shells that aren't named, such as most elements' outer s, or in no orbital, as between the atoms. Most metals' empty p shells aren't projected on, so their neighbours' counts and shares take in part of that weight.", "The remaining notes are on the crystal's structure and ground state.", "Where the moments lie on non-metals, the gap in r²SCAN can be far narrower than a hybrid functional's.", "r²SCAN can choose the wrong magnetic order, or give one to a crystal that really has none."], "caution": "The crystal's structure or ground state is in some doubt; see the notes after the results.", "values": {"filled_shells": {"K 3p": {"electrons_per_atom": 6.0, "centre_eV": -9.75, "lower_mark_eV": -10.0, "upper_mark_eV": -9.6}, "F 2p": {"electrons_per_atom": 5.7, "centre_eV": -0.97, "lower_mark_eV": -2.6, "upper_mark_eV": -0.1}}, "shares_within_0.3_eV_of_the_valence_band_top_percent": {"F 2p": 98, "the rest": 2}, "shares_within_0.3_eV_of_the_conduction_band_bottom_percent": {"F 2p": 98, "the rest": 2}, "shares_of_the_highest_filled_state_percent": {"F 2p": 99, "the rest": 1}, "shares_of_the_lowest_empty_state_percent": {"F 2p": 97, "the rest": 3}, "other_spins_edge_below_the_valence_band_top_eV": 0.03, "other_spins_edge_above_the_conduction_band_bottom_eV": 5.75, "top_and_bottom_have_opposite_spins": false}, "structure": {"cell": {"a": 11.268, "b": 4.866, "c": 5.786, "beta": 117.72}, "sites": [["K", "4i", 0.3862, 0, 0.1055], ["Na", "4i", 0.1361, 0, 0.4269], ["F", "2a", 0, 0, 0], ["F", "4i", 0.1189, 0, 0.7909], ["F", "4i", 0.3574, 0, 0.5877]], "relaxed_in": "r²SCAN", "starting_structure": "a calculated one from the Alexandria database"}, "ground_state": {"method": "r²SCAN", "program": "our DFT code", "energy_above_hull_meV_per_atom": 62, "magnetic_order": "ferromagnetic", "kind_of_order_is_decided_in_this_method": false}, "notes_on_the_results": {"notes": ["The highest energy at which K 3p holds most of the states is −9.52 eV, and the next band begins 5.30 eV above that.", "The remaining notes are on the crystal's structure and ground state.", "The magnetic order is undecided, since the lowest states are too close to rank with confidence."]}, "run_times": {"this_property": ["Our DFT code, r²SCAN single point with density of states (9 atoms, 180 k-points, 1,859-point k-mesh for the density of states, spin-polarised): 57 s on 16 vCPUs (Intel Xeon)."]}}